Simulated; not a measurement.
{"formula": "Mg2GaGe", "space_group": "P2_1/m", "property": "Bader charges", "method": {"name": "r²SCAN, with Bader's analysis of the density", "program": "our DFT code", "known_error": "In our tests on over 100 crystals, our DFT code's and VASP's mean charges of an element differed by 0.01 e in the median, and by about 0.3 e at most, in perchlorates, where our DFT code's match a calculation with all the electrons."}, "notes": ["A Bader charge is not an oxidation state: in a salt it's usually smaller, and in an alloy it also counts how the atoms share the space.", "Our own script averages the atoms' charges, and gives any maximum of the density on a bond between two like atoms of a non-metal or metalloid to those atoms.", "Electrons between the atoms, as in an electride, count as an atom's unless the density has a maximum there."], "structure": {"cell": {"a": 5.229, "b": 3.979, "c": 7.82, "beta": 104.01}, "sites": [["Mg", "2e", 0.1994, 0.25, 0.4306], ["Mg", "2e", 0.7043, 0.25, 0.9319], ["Ga", "2e", 0.622, 0.25, 0.2921], ["Ge", "2e", 0.1327, 0.25, 0.7917]], "relaxed_in": "r²SCAN", "starting_structure": "a calculated one from the Alexandria database"}, "values": {"mean_charges_e": {"Mg": 1.57, "Ga": -1.3, "Ge": -1.83}, "mean_basin_volumes_Å3": {"Mg": 7.0, "Ga": 30.7, "Ge": 34.2}}, "ground_state": {"method": "r²SCAN", "program": "our DFT code", "energy_above_hull_meV_per_atom": 80, "magnetic_order": "none"}, "run_times": {"this_property": ["Our DFT code, r²SCAN single point with Bader charges (8 atoms, 560 k-points): 11 s on 16 vCPUs (Intel Xeon)."]}}